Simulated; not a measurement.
{"formula": "TaCoSi", "space_group": "Pnma", "property": "Seebeck coefficient against doping and temperature", "of": {"carriers": "electrons"}, "method": {"name": "Boltzmann equation at a constant relaxation time, on HSE06's bands with spin–orbit coupling, as our own script fitted them to its levels and r²SCAN's", "program": "The DFT code and BoltzTraP2 26.3.1", "known_error": "In our tests on five undoped semimetals at 300 K, it had the wrong sign in two, and missed the measured coefficients by 8 to 79 μV/K, while it gave another, Fe₂VAl, a false gap of about 1 eV. In later tests with the DFT code on ScAs and WSi₂, whose bands overlap by over 1 eV, it had the right signs, and missed their small coefficients by up to 7 μV/K. Our only test on a doped crystal whose bands overlap by over 0.1 eV in r²SCAN was Cu₃SbSe₄, which is really a semiconductor, and there it missed measured coefficients by up to 370 μV/K."}, "notes": ["BoltzTraP2 interpolated the bands from 780 k-points that symmetry leaves distinct, and misses further points near the edges by about 3 meV.", "Each mass is that of one parabolic band with as many electrons and the same conductivity or Seebeck coefficient. Those are of the electrons alone, and count the undoped crystal's own among them.", "The values without an axis are for grains of all orientations side by side.", "While one sign of carrier conducts, the coefficient depends on how the relaxation time changes with energy, and not on its length. The second set of values has scattering in proportion to the density of states, which in doped crystals missed measurements by more, nearly always falling short, and sometimes had the wrong sign. Among undoped semimetals it had the measured sign in CoSi, NbP, NbAs, TaAs and ScAs, but on r²SCAN's bands not in Fe₂VAl.", "Doping only moves the Fermi level in the static crystal's bands, which is crude at 10²¹ per cm³. Phonon drag and polarons are left out, and whether the crystal can be so doped or so heated isn't calculated."], "caution": "Some of these results are doubtful; see the notes after them.", "structure": {"cell": {"a": 6.179, "b": 3.63, "c": 6.973}, "sites": [["Ta", "4c", 0.0193, 0.25, 0.1798], ["Co", "4c", 0.1404, 0.25, 0.564], ["Si", "4c", 0.2756, 0.25, 0.883]], "relaxed_in": "r²SCAN", "starting_structure": "a calculated one from the Materials Project"}, "values": {"net_doping_per_cm3": [1e+18, 1e+19, 1e+20, 1e+21], "seebeck_coefficient_microvolt_per_K": {"300 K": [10, 10, 8, -14], "600 K": [5, 5, 3, -19], "900 K": [-1, -1, -3, -21]}, "seebeck_coefficient_with_scattering_by_density_of_states_microvolt_per_K": {"300 K": [-2, -2, -3, -15], "600 K": [-15, -15, -16, -23], "900 K": [-24, -24, -24, -24]}, "seebeck_coefficient_by_axis_microvolt_per_K": {"a": {"300 K": [14, 14, 13, -8], "600 K": [10, 9, 8, -16], "900 K": [-2, -2, -4, -26]}, "b": {"300 K": [8, 8, 6, -19], "600 K": [0, 0, -2, -25], "900 K": [-7, -7, -9, -27]}, "c": {"300 K": [10, 10, 8, -10], "600 K": [10, 10, 8, -12], "900 K": [8, 8, 6, -9]}}, "conductivity_over_relaxation_time_1e18_per_ohm_m_s": {"300 K": [57, 57, 56, 58], "600 K": [61, 61, 61, 63], "900 K": [66, 66, 66, 69]}, "conductivity_over_relaxation_time_by_axis_1e18_per_ohm_m_s": {"a": {"300 K": [41, 41, 40, 38], "600 K": [43, 42, 42, 42], "900 K": [45, 45, 45, 47]}, "b": {"300 K": [78, 78, 77, 84], "600 K": [84, 84, 84, 91], "900 K": [91, 91, 92, 98]}, "c": {"300 K": [53, 53, 52, 54], "600 K": [57, 57, 56, 57], "900 K": [60, 60, 60, 61]}}, "undoped_seebeck_coefficient_microvolt_per_K": {"300 K": 10, "600 K": 5, "900 K": -1}, "undoped_seebeck_coefficient_with_scattering_by_density_of_states_microvolt_per_K": {"300 K": -2, "600 K": -15, "900 K": -24}, "undoped_seebeck_coefficient_by_axis_microvolt_per_K": {"a": {"300 K": 14, "600 K": 10, "900 K": -2}, "b": {"300 K": 8, "600 K": 0, "900 K": -7}, "c": {"300 K": 10, "600 K": 10, "900 K": 8}}, "undoped_conductivity_over_relaxation_time_1e18_per_ohm_m_s": {"300 K": 57, "600 K": 61, "900 K": 66}, "undoped_conductivity_over_relaxation_time_by_axis_1e18_per_ohm_m_s": {"a": {"300 K": 41, "600 K": 43, "900 K": 45}, "b": {"300 K": 78, "600 K": 84, "900 K": 91}, "c": {"300 K": 53, "600 K": 57, "900 K": 60}}, "undoped_carriers_of_each_sign_per_cm3": {"300 K": 7e+20, "600 K": 8.1e+20, "900 K": 9.8e+20}, "fermi_level_above_the_conduction_band_bottom_eV": {"300 K": [0.31, 0.32, 0.32, 0.41], "600 K": [0.32, 0.32, 0.33, 0.41], "900 K": [0.33, 0.33, 0.34, 0.41]}, "conductivity_mass_in_electron_masses": {"300 K": [0.6, 0.6, 0.62, 0.75], "600 K": [0.64, 0.64, 0.66, 0.77], "900 K": [0.71, 0.71, 0.72, 0.81]}, "seebeck_mass_in_electron_masses": {"300 K": [0.71, 0.71, 0.75, 1.3], "600 K": [0.88, 0.89, 0.91, 1.2], "900 K": [0.98, 0.99, 1.0, 1.1]}, "highest_power_factor_over_relaxation_time_1e10_W_per_m_K2_s": {"300 K": 1.1, "600 K": 2.3, "900 K": 3.1}, "doping_at_that_power_factor_per_cm3": {"300 K": 1e+21, "600 K": 1e+21, "900 K": 1e+21}, "seebeck_coefficient_at_that_power_factor_microvolt_per_K": {"300 K": -14, "600 K": -19, "900 K": -21}, "overlap_of_these_bands_eV": 0.63}, "ground_state": {"method": "r²SCAN", "program": "dft", "energy_above_hull_meV_per_atom": 0, "magnetic_order": "none"}, "notes_on_the_results": {"notes": ["The bands are r²SCAN's, corrected by a fit to HSE06's own levels at 66 k-points. Near the edges the fit misses a point that is left out of it by about 21 meV, on average.", "The bands have an overlap of 0.63 eV, against an overlap of 0.32 eV in r²SCAN with spin–orbit coupling. A narrow gap or an overlap can change much with the method, and these results with it.", "Within 0.3 eV of their bottom, the conduction bands have minima at a point near k = (0.38, 0, 0.45) (4 valleys). Here k is in the reciprocal axes of the conventional cell. Valleys with a barrier of under 15 meV between them count as one.", "If the real crystal has a gap, even HSE06 may leave it too narrow or closed, since the structure was relaxed without one, which can move the bonds that set it.", "The undoped crystal's own electrons and holes change the coefficient by 10 μV/K or more up to 10²¹ per cm³ at 300 K, up to 10²¹ at 600 K and up to 10²¹ at 900 K, and the second set's often at heavier doping and lower temperature too. Those values, of which some even have their sign reversed, hang on the overlap, and on giving electrons and holes the same relaxation time.", "The undoped values hang on the overlap, and the coefficient above all on the assumption that electrons and holes have the same relaxation time. At 300 and 600 K the two sets disagree even in its sign, so the bands alone don't settle it.", "The highest power factor is sought among the dopings of 10¹⁷ to 10²¹ per cm³ that give the coefficient the carriers' own sign, and leave the Fermi level within 0.5 eV of the overlap. At 300, 600 and 900 K it is still rising at one of those limits. At 300, 600 and 900 K its coefficient is under 100 μV/K in size, so the carriers' own conduction of heat would leave a poor thermoelectric."]}, "run_times": {"this_property": ["r²SCAN+SOC single point with band energies, 14 runs (12 atoms, 320 k-points): from 26 s (bands at 12 k-points) to 49 s (bands at 60 k-points) on 16 vCPUs (AMD EPYC), summing to 8.0 min.", "Gaussian-process model of a hybrid's correction to the bands, 5 runs: 2 to 3 s each on 4 vCPUs (Intel Xeon), summing to 14 s.", "HSE06+SOC single point with band energies, 5 runs (12 atoms, 45 k-points, light settings): from 7.8 min (bands at 12 k-points) to 14 min (bands at 9 k-points) on 16 vCPUs (AMD EPYC), summing to 49 min.", "BoltzTraP2, band interpolation and Boltzmann transport (12 atoms, 13 bands, 780 irreducible k-points): 32 s on 4 vCPUs (Intel Xeon).", "BoltzTraP2, band interpolation and search for valleys (12 atoms, 13 bands, 780 irreducible k-points): 23 s on 4 vCPUs (Intel Xeon).", "Together these used 15 vCPU-hours."]}}